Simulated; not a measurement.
{"formula": "LiBC4N4", "space_group": "P-43m", "property": "band gap", "method": {"name": "HSE06, without phonons or spin–orbit coupling, but for the values that name the coupling", "program": "dft"}, "notes": ["HSE06's band edges were sought on its k-mesh, at points where the ground state's bands lie at or near their edges, and where its own levels pointed to a narrower gap. So a place that symmetry doesn't fix is usually taken from those bands, and is only rough.", "Coordinates of k are in the reciprocal axes of the conventional cell."], "values": {"band_gap_eV": 8.03, "gap_type": "indirect", "valence_top_at": "X", "conduction_bottom_at": "Γ", "least_direct_gap_eV": 8.13, "least_direct_gap_at": "near k = (0.13, 0.1, 0.1)", "band_gap_with_spin_orbit_eV": 8.02}, "structure": {"cell": {"a": 5.491}, "sites": [["Li", "1a", 0, 0, 0], ["B", "1b", 0.5, 0.5, 0.5], ["C", "4e", 0.3334, 0.3334, 0.3334], ["N", "4e", 0.2125, 0.2125, 0.2125]], "relaxed_in": "r²SCAN", "starting_structure": "a measured one from the Crystallography Open Database"}, "ground_state": {"method": "r²SCAN", "program": "dft", "energy_above_hull_meV_per_atom": 442, "band_gap_eV": 6.87, "magnetic_order": "none"}, "notes_on_the_results": {"notes": ["The gap with spin–orbit coupling is HSE06's, less the 0.01 eV that the coupling takes from the gap in r²SCAN on this structure."], "on_the_method": {"known_error": "In our tests on 19 crystals other than halides to which it gave over 6 eV, HSE06 missed the measured gap, mostly an edge of absorption, by 0.65 eV on average, and was usually too narrow."}}, "run_times": {"this_property": ["HSE06 single point with band energies (10 atoms, 32 k-points, bands at 1 k-point): 5 s on 16 vCPUs (Intel Xeon 6975P-C).", "r²SCAN+SOC single point with band energies (10 atoms, 54 k-points, with a search for the band edges over many further k-points): 6 s on 16 vCPUs (AMD EPYC).", "Together these used 2.9 vCPU-minutes.", "Of these, the runs added for a study of the band edges with spin–orbit coupling (methods run: r²SCAN+SOC) used 96 vCPU-seconds.", "A calculation may also rest on runs that weren't added for it."]}}